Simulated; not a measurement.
{"formula": "Cu5O(PO4)3", "space_group": "P2_1/m", "property": "magnetic moments under pressure", "method": {"name": "r²SCAN, from cells of slightly less and more volume with the shape and atoms relaxed, at 0 K", "program": "dft", "known_error": "In our tests of r²SCAN on three strongly magnetic metals, the net moment's fall with pressure was within 12% of the measured one in two of them, but three times too small in YFe₂, and in 29 crystals whose d ln m/d ln V was 1 or more, another meta-GGA found no magnetic order in half, and typically differed by a factor of two in the rest."}, "notes": ["The remaining notes are on the crystal's structure and ground state.", "Without a U, r²SCAN can turn an insulating oxide or halide with moments into a metal.", "r²SCAN can give a metal moments that are too large, or that the real one lacks, and can choose the wrong order."], "caution": "The crystal's structure or ground state is in some doubt; see the notes after the results.", "structure": {"cell": {"a": 8.064, "b": 6.129, "c": 9.862, "beta": 91.13}, "sites": [["Cu", "2e", 0.068, 0.25, 0.1137], ["Cu", "2e", 0.2743, 0.25, 0.5412], ["Cu", "2e", 0.3515, 0.25, 0.9228], ["Cu", "4f", 0.3573, 0.5019, 0.2189], ["P", "2e", 0.6377, 0.25, 0.5071], ["P", "2e", 0.6554, 0.25, 0.1127], ["P", "2e", 0.9943, 0.25, 0.7759], ["O", "2e", 0.0816, 0.25, 0.6433], ["O", "2e", 0.1147, 0.25, 0.9006], ["O", "2e", 0.3029, 0.25, 0.1192], ["O", "2e", 0.4644, 0.25, 0.4351], ["O", "2e", 0.5998, 0.25, 0.6651], ["O", "2e", 0.5861, 0.25, 0.9643], ["O", "2e", 0.8401, 0.25, 0.1087], ["O", "4f", 0.1187, 0.5444, 0.2115], ["O", "4f", 0.2581, 0.5528, 0.5281], ["O", "4f", 0.4073, 0.5416, 0.8136]], "relaxed_in": "r²SCAN", "starting_structure": "a calculated one from the Materials Project"}, "values": {"log_moment_slope_with_log_volume": -0.01, "hydrostatic_bulk_modulus_GPa": 67.6}, "ground_state": {"method": "r²SCAN", "program": "dft", "energy_above_hull_meV_per_atom": 43, "magnetic_order": "ferrimagnetic", "kind_of_order_is_decided_in_this_method": false}, "notes_on_the_results": {"notes": ["With 2% less and more volume (steps of 0.02 in ln V), and the shape and atoms relaxed, in the same magnetic order, the pressure changes by +1.47 and −1.23 GPa, which is a bulk modulus of 67.6 GPa. Each 1% of volume changes a by 0.16%, b by 0.17% and c by 0.66%, and the angles too.", "The integral of the spin density's size, which is 0.19 μB per atom, changes by +0.05% when squeezed and by +0.01% when stretched, so d ln m/d ln V is −0.01.", "The remaining notes are on the crystal's structure and ground state.", "The magnetic order is undecided, since the lowest states are too close to rank with confidence.", "The ground state's Fermi level lies about 0.3 eV below a gap of about 0.5 eV, with 2 holes between them for every 42 atoms."]}, "run_times": {"this_property": ["r²SCAN relaxation in a fixed cell, 7 runs (42 atoms, 180 k-points, spin-polarised): from 2.5 min (6 steps) to 7.5 min (7 steps) on 16 vCPUs, summing to 30 min."]}}